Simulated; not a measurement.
{"formula": "Ag5Zn", "space_group": "R32", "property": "orbital make-up of the electronic states", "method": {"name": "r²SCAN, with Löwdin's projections of the states", "program": "our DFT code", "known_error": "In our tests on 61 crystals, our DFT code and VASP agreed within 0.05 eV on a centre and 1 point on a share nine times in ten, but another choice of orbitals often changes a share by 10 to 60% of itself, and typically moves a centre by 0.1 eV, or by 0.3 for an early metal's d and 0.7 for a metal's p."}, "notes": ["Our DFT code projects the states on free atoms' orbitals, made orthogonal by Löwdin's method, and our own script averages over energy, so counts and shares are approximate.", "A shell's centre is the mean energy of the middle 80% of its filled states, over all its element's atoms, and its marks are the means around their 10% and 90% points. Its count includes its share of the bonds, so a formally empty shell has one too.", "In our tests against measurement (in arXiv:1505.05245 and arXiv:2007.11150), r²SCAN put the d states of Zn and Cd 1.6 to 3.2 eV too high.", "Energies are from the Fermi level, and states are counted down to −12 eV, or −17 for Zn 3d. A shell may have gaps between its marks, so its centre is a mean and needn't be a level. Weight in a distant band can pull a mark far out, and the centre too.", "Densities of states are of both spins, and are converged to about 5%, except beside narrow peaks and in dips. Those at the Fermi level are averaged over about 0.1 eV, so beside a steep edge they take in its tail."], "caution": "Some of these results are doubtful; see the notes after them.", "structure": {"cell": {"a": 4.968, "c": 14.106}, "sites": [["Ag", "6c", 0, 0, 0.1658], ["Ag", "9d", 0.663, 0, 0], ["Zn", "3b", 0, 0, 0.5]], "relaxed_in": "r²SCAN", "starting_structure": "a guess, made by putting other elements into another crystal's structure, and relaxing or resizing it with learned potentials"}, "values": {"filled_shells": {"Ag 4d": {"electrons_per_atom": 9.9, "centre_eV": -4.89, "lower_mark_eV": -6.3, "upper_mark_eV": -3.6}, "Zn 3d": {"electrons_per_atom": 10.0, "centre_eV": -7.61, "lower_mark_eV": -7.7, "upper_mark_eV": -7.0}}, "states_at_the_fermi_level_per_eV_per_atom": 0.27, "mean_states_per_eV_per_atom_in_ranges_from_the_fermi_level": {"−1.5 to 0 eV": 0.26, "−0.3 to 0 eV": 0.27, "0 to 0.3 eV": 0.25, "0 to 1.5 eV": 0.26}, "shares_at_the_fermi_level_percent": {"Ag 4d": 12, "the rest": 88}, "states_at_the_fermi_level_per_eV_per_atom_of_its_element": {"Ag 4d": 0.038, "Zn 3d": 0.004}}, "ground_state": {"method": "r²SCAN", "program": "our DFT code", "energy_above_hull_meV_per_atom": 15, "magnetic_order": "none"}, "notes_on_the_results": {"notes": ["Within 1.5 eV of the Fermi level the density of states, per eV and atom and averaged over about 0.1 eV, is highest (0.28) at +0.75 eV. Within 1.5 eV of the Fermi level it is lowest (0.24) at +0.40 eV.", "The rest of the states lies in shells that aren't named, such as most elements' outer s, or in no orbital, as between the atoms. At the Fermi level it is so large that the named shells are a poor description. Most metals' empty p shells aren't projected on, so their neighbours' counts and shares take in part of that weight."]}, "run_times": {"this_property": ["Our DFT code, r²SCAN single point with density of states (6 atoms, 9×9×9 k-mesh, 16×16×16 k-mesh for the density of states): 41 s on 16 vCPUs (Intel Xeon)."]}}